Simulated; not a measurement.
{"formula": "RbCuSbCl5", "space_group": "C2/c", "property": "electric field gradients and quadrupole couplings", "method": {"name": "r²SCAN+rVV10", "program": "dft", "known_error": "In our tests on 74 crystals, 83 quadrupole couplings of various elements lay typically 10% from the measured ones, and within 25% four times in five, though small ones can be far off."}, "notes": ["The gradients are for atoms at rest. Vzz is the tensor's principal value of largest size. A coupling is the size of eQVzz/h, for the isotope's tabulated quadrupole moment Q (Stone, IAEA, INDC(NDS)-0833, 2021). A site's number counts its element's sites in the structure's order.", "Spin–orbit coupling is left out, which can move the gradients at and beside Sb. In our tests it moved some heavy elements' by next to nothing, and Bi's in Bi₂Se₃ by over half.", "The remaining notes are on the crystal's structure and ground state.", "r²SCAN binds monovalent Cu in halides too weakly against divalent Cu and the metal, by 0.3 to 0.5 eV for each Cu atom in our tests against measurement. So it makes the real CuCl, CuBr and CuI unstable, and halides with less Cu too stable.", "r²SCAN+rVV10 puts Cu's and Ag's filled d levels too high, so such a compound's gap is typically 1 to 2 eV too narrow, and can close.", "With spin–orbit coupling a gap in r²SCAN+rVV10 is usually too narrow, so it needn't be nearer the real one than the gap without."], "structure": {"cell": {"a": 8.622, "b": 11.656, "c": 9.786, "beta": 111.67}, "sites": [["Rb", "4e", 0, 0.358, 0.25], ["Cu", "4e", 0, 0.6925, 0.25], ["Sb", "4a", 0, 0, 0], ["Cl", "4e", 0, 0.0828, 0.25], ["Cl", "8f", 0.1118, 0.208, 0.608], ["Cl", "8f", 0.1889, 0.4206, 0.9345]], "relaxed_in": "r²SCAN+rVV10", "starting_structure": "a calculated one from the Alexandria database"}, "values": {"sites": {"Rb": {"Vzz_1e21_V_per_m2": 4.78, "asymmetry": 0.21, "isotope": "87Rb", "quadrupole_coupling_size_MHz": 15.4, "highest_NQR_line_MHz": 7.76}, "Cu": {"Vzz_1e21_V_per_m2": -0.72, "asymmetry": 0.41, "Vzz_axis": "at 50° to its shortest bond (to Cl)", "isotope": "63Cu", "quadrupole_coupling_size_MHz": 3.81, "highest_NQR_line_MHz": 1.96}, "Sb": {"Vzz_1e21_V_per_m2": 7.58, "asymmetry": 0.24, "isotope": "121Sb", "quadrupole_coupling_size_MHz": 99.5, "highest_NQR_line_MHz": 29.5}, "Cl1": {"Vzz_1e21_V_per_m2": 14.3, "asymmetry": 0.43, "isotope": "35Cl", "quadrupole_coupling_size_MHz": 28.3, "highest_NQR_line_MHz": 14.6}, "Cl2": {"Vzz_1e21_V_per_m2": 11.0, "asymmetry": 0.52, "isotope": "35Cl", "quadrupole_coupling_size_MHz": 21.8, "highest_NQR_line_MHz": 11.4}, "Cl3": {"Vzz_1e21_V_per_m2": 12.9, "asymmetry": 0.33, "isotope": "35Cl", "quadrupole_coupling_size_MHz": 25.5, "highest_NQR_line_MHz": 13.0}}}, "ground_state": {"method": "r²SCAN+rVV10", "program": "dft", "energy_above_hull_meV_per_atom": 56, "magnetic_order": "none"}, "notes_on_the_results": {"notes": ["By Löwdin's projections, Cu's d orbitals hold 9.84 electrons, and dxy + dx²−y² − (dxz + dyz)/2 − dz² is +0.03, with z along the axis of Vzz. These counts move charge from anions to cations, so they compare only between sites with like neighbours, and to about 0.03 electron. A positive imbalance makes Vzz more positive, but uneven p orbitals, which aren't counted, often outweigh it."]}, "run_times": {"this_property": ["r²SCAN+rVV10 single point with electric field gradients (16 atoms, 100 k-points): 15 s on 16 vCPUs (Intel Xeon).", "r²SCAN+rVV10 single point (16 atoms, 100 k-points): 17 s on 16 vCPUs (Intel Xeon).", "Together these used 8.5 vCPU-minutes."]}}